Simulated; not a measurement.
{"formula": "YMoB4", "space_group": "Pbam", "property": "point defect", "of": {"defect": "interstitial H"}, "method": {"name": "r²SCAN supercell at one k-point, searched from several starting structures in PBEsol, corrected for its size, and set against HSE06's band edges", "program": "VASP 6.6.1, with our DFT code for the band edges and the permittivity, and pydefect 0.10.1 for the correction", "known_error": "Hydrogen's levels were 0.07 eV from measured ones on average in eight semiconductors; formation energies were 0.5 eV off for Schottky and Frenkel pairs, nearly all in halides, and a like calculation of neutral oxygen vacancies was 0.8 eV off."}, "notes": ["Charges from +1 to −1 were calculated, in a supercell of 96 atoms whose images lie 9.4 Å apart. There, at one mean-value k-point, away from Γ, VASP relaxed 13 defect structures with PBEsol, and then, with r²SCAN, the best at each charge that the defect held. A relaxation stops, often at its first step in the second functional, once it is predicted to gain under 4 meV more in the first or 8 meV in the second, and that gain is counted. One that runs out of steps may have up to 50 meV left. The size correction (after Kumagai and Oba) uses a static permittivity of 29 to 34 by axis, from our DFT code's perturbation theory with r²SCAN. That functional gives this crystal a direct gap of only 0.46 eV, so the permittivity is a rough one, from a coarse k-mesh that avoids the points of high symmetry.", "Aligned by the mean electrostatic potential, HSE06's valence-band top lies 0.25 eV below r²SCAN's, and its conduction-band bottom 0.04 eV below r²SCAN's, whose gap is 0.32 eV with the supercell's settings. Unless it is said below, a deep level stays put while those edges move, so its depth changes by that edge's shift.", "H₂ is taken as no richer than at 1000 K and 1 bar, and all else is at 0 K.", "Only its likeliest places were calculated, so a lower one may have been missed. Only the nearest neighbours are listed, so longer bonds may be left out.", "The remaining notes are on the crystal's structure and ground state.", "In an intermetallic compound, boride, carbide or silicide of a transition metal, the gap in r²SCAN can be too wide as well as too narrow."], "values": {"host_band_gap_eV": 0.53, "stable_charges": [1, 0], "transition_levels": [{"charges": "+1/0", "above_valence_band_eV": 0.52, "below_conduction_band_eV": 0.01, "kind": "shallow donor"}], "formation_energy_with_fermi_level_at_valence_band_top_eV": {"+1": 1.21, "0": 1.73}, "formation_energy_with_fermi_level_in_mid_gap_eV": 1.47, "growth_for_these_energies": {"favours_the_defect": "most", "chemical_potentials_from_elements_at_0_K_eV": {"H": -0.71}, "in_equilibrium_with": ["H₂ gas at 1000 K and 1 bar"]}}, "structure": {"cell": {"a": 6.024, "b": 11.638, "c": 3.623}, "sites": [["Y", "4g", 0.1272, 0.1496, 0], ["Mo", "4g", 0.1285, 0.417, 0], ["B", "4h", 0.0241, 0.6933, 0.5], ["B", "4h", 0.1138, 0.5473, 0.5], ["B", "4h", 0.1339, 0.9682, 0.5], ["B", "4h", 0.2141, 0.8142, 0.5]], "relaxed_in": "r²SCAN", "starting_structure": "a measured one from the Crystallography Open Database"}, "ground_state": {"method": "r²SCAN", "program": "our DFT code", "energy_above_hull_meV_per_atom": 0, "magnetic_order": "none"}, "notes_on_the_results": {"notes": ["The level (+1/0) is shallow: no deeper state of its electron was found by a search that began in PBEsol, and a hydrogen-like model with a calculated band mass of 0.49 free-electron masses binds it by under 0.01 eV.", "At a charge of +1, it has 1 B at 1.43 Å and 1 Mo at 1.73 Å."]}, "run_times": {"this_property": ["Our DFT code, r²SCAN single point (24 atoms, 32 k-points): 6 s on 4 vCPUs (AMD EPYC 9R45).", "Our DFT code, HSE06 single point with band energies (24 atoms, 64 k-points, bands at 6 k-points): 3.3 min on 16 vCPUs (Intel Xeon).", "Our DFT code, r²SCAN single point with band energies (24 atoms, 72 k-points, bands at 4 k-points): 10 s on 4 vCPUs (AMD EPYC).", "Our DFT code, r²SCAN DFPT permittivity and Born charges with their ground state (24 atoms, 30 k-points): 3.0 min on 16 vCPUs (Intel Xeon).", "Our DFT code, r²SCAN DFPT Γ-point phonons with their ground state (24 atoms, 30 k-points): 32 min on 16 vCPUs (Intel Xeon).", "pydefect, finite-size charge corrections, 13 runs: 2 to 3 s each on 4 vCPUs, summing to 29 s.", "Its runs, timed or not, include those on the perfect crystal, and any on an element, but not those behind its hull of competing phases."]}}